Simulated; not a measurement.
{"material": "amorphous Y₀.₇Ga₀.₃O₁.₅ on InAs", "family": "amorphous insulators on silicon, germanium and other cubic channels", "design": {"channel": "InAs", "host": "Y", "guest": "Ga", "share": 0.3, "nitrogen": 0}, "what": "one cell of amorphous Y₀.₇Ga₀.₃O₁.₅", "formula": "Ga12Y28O60", "method": "Quenched from the melt with the learned potential PET-MAD, which also gave the vibrations, and relaxed with its cell in r²SCAN (our DFT code). The gap with vibrations is from one snapshot, so its difference from the gap at rest is noisy. A gap is at Γ. It passes over one filled level for every 20 anions, and up to as many empty ones that are spread over fewer than ten atoms. The optical permittivity is from r²SCAN in VASP.", "check_against_measurements": {"summary": "This method failed its check, against internal photoemission from one group on 12 channels and photoemission from seven groups on silicon. Between channels, a change in the insulator's conduction edge over the channel's valence edge was 0.68 eV off (root mean square), where 0.5 was allowed and predicting no change gives 0.70. A change of insulator was 0.69 eV off for electrons, against 0.64, and 0.87 for holes, against 0.92. Without silica, both were about twice as far off as predicting no change. Against internal photoemission, the conduction edges of insulators other than silica lay 0.5 eV too low on silicon, on average, and 0.5 eV too high on germanium. Barriers for holes were 0.7 eV too high on average, and Al₂O₃'s and HfO₂'s on silicon 0.9 to 2.3 eV too high. Nine of the alloy channels weren't compared, SiGe among them. The channel's gap, which the barrier for electrons subtracts, is unchecked, as are the density, the permittivity and the bonds.", "properties": {}}, "caveats": ["By our own rule, a cell is partly crystallised if its cations' strongest Bragg peak is over half a perfect crystal's. Glassy ones have 0.15 to 0.4 of it, and some lie between.", "The hybrid's gaps of these glasses can miss those of real films by about 2 eV either way. Silica's is 9.9 eV against a measured 8.9 (Afanas'ev and Stesmans, 2000)."], "quench_ps": 13.8, "partly_crystallised": false, "density_g_cm3": 4.898, "optical_permittivity_zz": 3.571, "gap_ev": {"r2scan": 3.697, "hse06": 4.748, "dielectric_dependent_pbe0": 5.756, "dielectric_dependent_pbe0_with_vibrations": 5.481}, "cations": {"Ga": {"anions_around": 4.167, "median_bond_angstrom": 1.852}, "Y": {"anions_around": 6.321, "median_bond_angstrom": 2.302}}, "largest_force_left_ev_angstrom": 0.032, "structure_from_learned_potential": {"lattice_angstrom": [[11.409, 0.0, 0.0], [0.0, 11.409, 0.0], [0.0, 0.0, 11.409]], "sites_fractional": [["O", 0.2838, 0.5067, 0.3901], ["Ga", 0.0104, 0.3149, 0.2976], ["Y", 0.3416, 0.6799, 0.4881], ["Ga", 0.6563, 0.6511, 0.9446], ["O", 0.6593, 0.7354, 0.3906], ["O", 0.2077, 0.9071, 0.9747], ["O", 0.2549, 0.0593, 0.5578], ["Ga", 0.0453, 0.9958, 0.2288], ["Ga", 0.6983, 0.1097, 0.8958], ["Y", 0.152, 0.0884, 0.9535], ["O", 0.0383, 0.8241, 0.6321], ["O", 0.2883, 0.1361, 0.0895], ["Y", 0.1287, 0.1647, 0.651], ["Y", 0.8812, 0.1617, 0.0931], ["O", 0.2375, 0.5603, 0.1166], ["O", 0.3758, 0.8243, 0.1303], ["O", 0.7084, 0.5698, 0.821], ["O", 0.7432, 0.1071, 0.2273], ["Y", 0.8715, 0.4166, 0.5422], ["O", 0.2084, 0.4366, 0.8911], ["Y", 0.9013, 0.9586, 0.6878], ["Ga", 0.5583, 0.458, 0.1331], ["O", 0.4883, 0.5371, 0.2595], ["O", 0.6051, 0.8041, 0.9181], ["O", 0.5471, 0.5933, 0.0446], ["Y", 0.4332, 0.1954, 0.9798], ["O", 0.1377, 0.3731, 0.2129], ["Y", 0.8604, 0.0813, 0.3969], ["O", 0.2912, 0.204, 0.8438], ["Y", 0.3914, 0.3715, 0.4983], ["O", 0.2854, 0.8271, 0.605], ["O", 0.5553, 0.136, 0.8373], ["Y", 0.8697, 0.2973, 0.8214], ["O", 0.7706, 0.8746, 0.5568], ["O", 0.4503, 0.4431, 0.8174], ["O", 0.9602, 0.4635, 0.8737], ["O", 0.0166, 0.2383, 0.9572], ["Y", 0.1431, 0.9194, 0.4829], ["O", 0.2426, 0.3485, 0.6403], ["O", 0.0261, 0.6884, 0.1824], ["O", 0.7412, 0.3388, 0.6779], ["Y", 0.0729, 0.4104, 0.025], ["Y", 0.5927, 0.9198, 0.4499], ["O", 0.6523, 0.3443, 0.1894], ["Y", 0.114, 0.5679, 0.3072], ["O", 0.0009, 0.0605, 0.5364], ["Ga", 0.3643, 0.9707, 0.6413], ["O", 0.9179, 0.3557, 0.1564], ["O", 0.9829, 0.5763, 0.6475], ["Ga", 0.7936, 0.4016, 0.2448], ["O", 0.323, 0.7146, 0.8965], ["O", 0.8494, 0.8375, 0.8236], ["Y", 0.5153, 0.7345, 0.219], ["O", 0.407, 0.2676, 0.3369], ["O", 0.4765, 0.2895, 0.6522], ["O", 0.0164, 0.4344, 0.4087], ["O", 0.9987, 0.1549, 0.2776], ["O", 0.4339, 0.8009, 0.3818], ["O", 0.5929, 0.3611, 0.463], ["Y", 0.5999, 0.2151, 0.3357], ["O", 0.5064, 0.0311, 0.0627], ["O", 0.7601, 0.5548, 0.2657], ["O", 0.9953, 0.3148, 0.6673], ["O", 0.7379, 0.5688, 0.5618], ["O", 0.8284, 0.304, 0.3768], ["Y", 0.6002, 0.4706, 0.6915], ["Y", 0.4236, 0.8746, 0.943], ["Y", 0.8461, 0.7388, 0.2358], ["Y", 0.1717, 0.7412, 0.0583], ["O", 0.0122, 0.0195, 0.0768], ["Ga", 0.6388, 1.0, 0.1579], ["Y", 0.3553, 0.0038, 0.2102], ["O", 0.5296, 0.0258, 0.2966], ["Ga", 0.356, 0.3236, 0.759], ["O", 0.079, 0.6996, 0.8907], ["Ga", 0.7585, 0.8542, 0.9543], ["O", 0.7505, 0.0045, 0.0091], ["O", 0.3411, 0.9581, 0.7968], ["Ga", 0.7723, 0.7218, 0.5086], ["Y", 0.1806, 0.8375, 0.7899], ["O", 0.7892, 0.1053, 0.7577], ["Y", 0.1082, 0.4573, 0.734], ["O", 0.6867, 0.1023, 0.4751], ["O", 0.1499, 0.7067, 0.4445], ["O", 0.0789, 0.0269, 0.7751], ["O", 0.4732, 0.5516, 0.5531], ["O", 0.435, 0.3741, 0.0671], ["O", 0.8009, 0.7043, 0.0166], ["Y", 0.3576, 0.5392, 0.9536], ["O", 0.6732, 0.843, 0.1783], ["O", 0.5125, 0.9992, 0.5989], ["O", 0.9088, 0.6872, 0.4267], ["Y", 0.6203, 0.1644, 0.6491], ["Y", 0.6159, 0.5392, 0.4075], ["Ga", 0.0206, 0.6918, 0.5424], ["O", 0.7589, 0.2415, 0.9657], ["Y", 0.3237, 0.3993, 0.227], ["O", 0.1846, 0.9568, 0.2952], ["O", 0.9258, 0.9186, 0.3081], ["Y", 0.9043, 0.6493, 0.8392]]}, "structure_after_r2scan": {"lattice_angstrom": [[11.469, -0.231, -0.274], [-0.231, 11.034, -0.298], [-0.274, -0.298, 11.502]], "sites_fractional": [["O", 0.29, 0.4881, 0.3868], ["Ga", 0.0226, 0.3104, 0.2976], ["Y", 0.3463, 0.6687, 0.4996], ["Ga", 0.6556, 0.6519, 0.9568], ["O", 0.6431, 0.7183, 0.3965], ["O", 0.2135, 0.9231, 0.9845], ["O", 0.2663, 0.0649, 0.5759], ["Ga", 0.0498, 0.0008, 0.2314], ["Ga", 0.6977, 0.1165, 0.8899], ["Y", 0.1456, 0.1067, 0.9647], ["O", 0.0423, 0.8272, 0.625], ["O", 0.2942, 0.1674, 0.0936], ["Y", 0.1379, 0.1729, 0.6642], ["Y", 0.8768, 0.1625, 0.0939], ["O", 0.2435, 0.5624, 0.1255], ["O", 0.3741, 0.8254, 0.1366], ["O", 0.7083, 0.5623, 0.8372], ["O", 0.7507, 0.0988, 0.2329], ["Y", 0.8756, 0.4231, 0.5485], ["O", 0.1987, 0.4397, 0.9069], ["Y", 0.9091, 0.9656, 0.6833], ["Ga", 0.5707, 0.4627, 0.1342], ["O", 0.4886, 0.5191, 0.2622], ["O", 0.6018, 0.8004, 0.9085], ["O", 0.5429, 0.6042, 0.0517], ["Y", 0.4344, 0.1888, 0.9645], ["O", 0.1397, 0.363, 0.2073], ["Y", 0.8601, 0.0405, 0.4005], ["O", 0.2842, 0.2118, 0.8335], ["Y", 0.3812, 0.3489, 0.4936], ["O", 0.29, 0.8251, 0.6185], ["O", 0.5582, 0.1482, 0.8288], ["Y", 0.873, 0.3, 0.823], ["O", 0.7881, 0.8859, 0.5264], ["O", 0.4428, 0.4716, 0.8121], ["O", 0.9604, 0.4755, 0.8731], ["O", 0.0098, 0.2483, 0.9678], ["Y", 0.1566, 0.919, 0.4856], ["O", 0.2407, 0.3623, 0.6422], ["O", 0.0222, 0.6418, 0.1574], ["O", 0.7451, 0.3466, 0.6767], ["Y", 0.0646, 0.4403, 0.0356], ["Y", 0.5884, 0.9143, 0.4539], ["O", 0.6423, 0.326, 0.1827], ["Y", 0.13, 0.557, 0.3025], ["O", 0.0114, 0.0555, 0.5355], ["Ga", 0.3752, 0.9751, 0.6601], ["O", 0.9156, 0.3545, 0.1742], ["O", 0.987, 0.5786, 0.644], ["Ga", 0.7839, 0.4072, 0.2333], ["O", 0.308, 0.7132, 0.9046], ["O", 0.8381, 0.8383, 0.7998], ["Y", 0.5074, 0.7258, 0.2315], ["O", 0.3987, 0.2301, 0.3238], ["O", 0.4719, 0.2913, 0.6597], ["O", 0.0218, 0.4262, 0.4139], ["O", 0.9884, 0.1494, 0.2961], ["O", 0.4261, 0.7932, 0.3949], ["O", 0.5696, 0.3336, 0.4766], ["Y", 0.6063, 0.2071, 0.3347], ["O", 0.5075, 0.0377, 0.0668], ["O", 0.729, 0.5563, 0.2041], ["O", 0.9999, 0.315, 0.6771], ["O", 0.7408, 0.5786, 0.5728], ["O", 0.7708, 0.3778, 0.387], ["Y", 0.5969, 0.4752, 0.6941], ["Y", 0.428, 0.8684, 0.956], ["Y", 0.8513, 0.7244, 0.2059], ["Y", 0.1775, 0.746, 0.0557], ["O", 0.0146, 0.0275, 0.0815], ["Ga", 0.6375, 0.9898, 0.16], ["Y", 0.3556, 0.0273, 0.2131], ["O", 0.5337, 0.01, 0.2965], ["Ga", 0.3569, 0.3348, 0.7574], ["O", 0.0728, 0.7115, 0.8842], ["Ga", 0.7564, 0.8612, 0.9291], ["O", 0.746, 0.0092, 0.0017], ["O", 0.3559, 0.9674, 0.8151], ["Ga", 0.7752, 0.7204, 0.4947], ["Y", 0.1811, 0.847, 0.7949], ["O", 0.7878, 0.1057, 0.7558], ["Y", 0.1118, 0.4717, 0.7465], ["O", 0.6963, 0.1026, 0.4742], ["O", 0.1527, 0.7007, 0.4451], ["O", 0.0801, 0.0319, 0.7833], ["O", 0.4791, 0.5416, 0.5505], ["O", 0.442, 0.374, 0.0534], ["O", 0.808, 0.7241, 0.0069], ["Y", 0.3587, 0.5393, 0.9657], ["O", 0.6691, 0.8312, 0.1821], ["O", 0.5173, 0.9974, 0.603], ["O", 0.9033, 0.67, 0.415], ["Y", 0.6237, 0.1758, 0.6408], ["Y", 0.6175, 0.5128, 0.4131], ["Ga", 0.0208, 0.6869, 0.5324], ["O", 0.7648, 0.2522, 0.9669], ["Y", 0.3296, 0.3663, 0.2092], ["O", 0.1905, 0.9679, 0.2985], ["O", 0.9391, 0.8972, 0.2916], ["Y", 0.8955, 0.651, 0.8251]]}, "run_times": ["r²SCAN and HSE06 on the channel's crystal in our DFT code (8 atoms): 52 s on 16 vCPUs (AMD EPYC).", "melt, quench and vibrations of the glass with PET-MAD, 6 runs (100 atoms): 1,458 to 2,044 s each on 4 vCPUs (AMD EPYC).", "r²SCAN relaxation of the glass in our DFT code, 6 runs (100 atoms): 153 to 437 s each on 16 vCPUs (AMD EPYC, Intel Xeon).", "levels of the glass in our DFT code, once with HSE06 and twice with dielectric-dependent PBE0, 6 runs (100 atoms): 248 to 917 s each on 16 vCPUs (AMD EPYC, Intel Xeon).", "melt and quench of the insulator on the channel with PET-MAD, 10 runs (250 atoms): 782 to 4,488 s each on 16 vCPUs (AMD EPYC, Intel Xeon).", "r²SCAN relaxation of the stack in our DFT code, 10 runs (250 atoms): 292 to 782 s each on 16 vCPUs (AMD EPYC, Intel Xeon)."]}